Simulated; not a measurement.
{"formula": "YPt2Ge2", "space_group": "P4/nmm", "property": "relaxed structure and formation energy", "method": {"name": "r²SCAN", "program": "our DFT code", "known_error": "On alloys and other crystals with few anions or none in our tests, it missed measured formation enthalpies by 0.05 eV per atom and volumes by 1.5% on average. Its competing phases and elements may have used one too. Put on one zero, their energies agreed within 0.13 meV per atom in nine of ten, but about one magnetic run in fifty ended in another state."}, "notes": ["A learned potential took the relaxation's first steps, and DFT finished it. No distortion of lower symmetry was looked for, except any that an order of spins or orbitals brings, so the crystal may be unstable against one.", "The values with spin–orbit coupling rest on a further run, with no atom moved. All the others leave it out. In our tests on six compounds, our DFT code and VASP differed by 0.01 eV per atom on average in the coupling's effect on the formation energy.", "The hull is built from a list of measured and predicted phases of these elements, in the same method. Most of those were relaxed by a learned potential and then loosely by DFT, which in a few left the potential's cell as it was.", "In our tests the cohesive energies of 22 transition metals missed by 0.4 eV per atom on average, and a compound carries its elements' errors in proportion.", "The states at the Fermi level are averaged over about 0.1 eV.", "A label such as Pt1 counts that element's sites, in the structure's order.", "The formation energy is relative to hcp Y (ferromagnetic in r²SCAN, unlike the real metal; the moments lower it by about 40 meV per atom), fcc Pt and diamond Ge.", "The relaxed crystal is itself among the listed phases, one from the Materials Project."], "structure": {"origin_choice": 2, "cell": {"a": 4.289, "c": 10.019}, "sites": [["Y", "2c", 0.25, 0.25, 0.2496], ["Pt", "2a", 0.75, 0.25, 0], ["Pt", "2c", 0.25, 0.25, 0.6258], ["Ge", "2b", 0.75, 0.25, 0.5], ["Ge", "2c", 0.25, 0.25, 0.8674]], "relaxed_in": "r²SCAN", "before_relaxation": {"source": "a calculated one from the Open Quantum Materials Database", "space_group": "P4/nmm", "origin_choice": 2, "cell": {"a": 4.271, "c": 10.289}, "sites": [["Y", "2c", 0.25, 0.25, 0.2406], ["Pt", "2a", 0.75, 0.25, 0], ["Pt", "2c", 0.25, 0.25, 0.6295], ["Ge", "2b", 0.75, 0.25, 0.5], ["Ge", "2c", 0.25, 0.25, 0.8648]]}}, "values": {"formation_energy_eV_per_atom": -0.934, "energy_above_hull_meV_per_atom": 16, "cohesive_energy_eV_per_atom": 5.58, "band_gap_eV": 0.0, "states_at_fermi_level_per_eV_per_atom": 0.5, "unenhanced_sommerfeld_coefficient_mJ_per_K2_per_mol_of_atoms": 1.18, "density_g_per_cm3": 11.25, "volume_Å3_per_atom": 18.43, "magnetic_order": "none", "formation_energy_with_spin_orbit_eV_per_atom": -0.918, "band_gap_with_spin_orbit_eV": 0.0, "states_at_fermi_level_with_spin_orbit_per_eV_per_atom": 0.5, "dimensions_of_bonding": 3, "is_polar": false, "nearest_neighbours_Å": {"Pt–Ge": 2.42, "Y–Ge": 3.25}, "neighbours": {"Y": "8 Ge (4 at 3.25 and 4 at 3.30 Å) and 8 Pt (4 at 3.28 and 4 at 3.29 Å) [1 more Ge at 3.83 Å]", "Pt1": "4 Ge at 2.52 Å, 4 Pt at 3.03 Å and 4 Y at 3.29 Å", "Pt2": "5 Ge (1 at 2.42 and 4 at 2.49 Å) and 4 Y at 3.28 Å", "Ge1": "4 Pt at 2.49 Å, 4 Ge at 3.03 Å and 4 Y at 3.30 Å", "Ge2": "5 Pt (1 at 2.42 and 4 at 2.52 Å) and 4 Y at 3.25 Å [1 more Y at 3.83 Å]"}, "lowest_mixture_of_other_formulas": [{"formula": "YPtGe", "space_group": "Pmmn", "share_of_atoms": 0.6, "formation_energy_eV_per_atom": -1.237, "structure_is_by_analogy": true}, {"formula": "PtGe", "space_group": "Pnma", "share_of_atoms": 0.4, "formation_energy_eV_per_atom": -0.471, "structure_is_from": "the Materials Project"}], "energy_above_that_mixture_meV_per_atom": -4}, "notes_on_the_results": {"notes": ["The crystal lies 16 meV per atom above another structure of this formula, one built by analogy with a form of LaPt₂Ge₂, in space group P2_1/c. That structure has a formation energy of −0.951 eV per atom and 18.5 Å³ per atom, and is listed with 20 atoms in its primitive cell. On its own mesh of k-points, that structure's gap is zero in r²SCAN.", "No lower state came from starting with parallel or opposed spins."]}, "run_times": {"relaxation_and_ground_state": ["Our DFT code, r²SCAN single point, 9 runs (10 atoms): from 8 s (192 k-points, light settings) to 18 s (192 k-points, spin-polarised, light settings) on 4 vCPUs (AMD EPYC), summing to 1.8 min.", "Our DFT code, r²SCAN single point, 3 runs (20 atoms, spin-polarised, light settings): from 11 s (100 k-points) to 19 s (96 k-points) on 16 vCPUs (AMD EPYC), summing to 42 s.", "Our DFT code, r²SCAN relaxation (10 atoms, 196 k-points, 6 steps): 20 s on 4 vCPUs (AMD EPYC).", "Our DFT code, r²SCAN single point with band energies (10 atoms, 256 k-points, bands at 126 k-points): 13 s on 16 vCPUs (AMD EPYC).", "Our DFT code, r²SCAN single point with density of states (10 atoms, 147 k-points, 1,176-point k-mesh for the density of states): 19 s on 4 vCPUs (AMD EPYC).", "Our DFT code, r²SCAN+SOC single point with density of states (10 atoms, 147 k-points, 1,176-point k-mesh for the density of states): 25 s on 16 vCPUs (AMD EPYC).", "Together these used 31 vCPU-minutes."]}}